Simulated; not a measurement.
{"formula": "CsLi2Cl3", "space_group": "Pbcn", "property": "phonon spectrum", "method": {"name": "harmonic phonons by finite displacements in r²SCAN+rVV10", "program": "The DFT code for the forces and phonopy 4.13 for the interpolation, with our own scripts for the force constants and sums", "known_error": "In our tests of r²SCAN on insulators without moments, the highest optical frequency at Γ, without any longitudinal shift, was typically 1.3% from the measured one (91 crystals) and the entropy at 298 K 1.2% (62), with nine in ten within about 6 and 4%, but one soft polar mode was 30% too low."}, "notes": ["The force constants are from frozen waves at 8 distinct wavevectors, on a superlattice that is at least 13 Å across.", "The LO–TO splitting is from Born charges and ε∞ found by perturbation theory with r²SCAN.", "The optical frequencies at Γ are without the shift of the longitudinal modes.", "The sums over the modes are given whether or not the crystal survives to each temperature, and leave out anharmonicity and thermal expansion.", "An instability between the calculated wavevectors could be missed, as could a weak one to a uniform strain.", "The Debye temperature is that of a Debye spectrum with the same mean frequency, and can lie far from the usual one, which rests on the sound waves.", "The dispersion's lines are in the reciprocal axes of the conventional cell, and run from Γ up to the wave that doubles the primitive cell. A point with * is interpolated, which is least sure for the lowest branches, and can make a real mode imaginary. At ζ = 0 the longitudinal modes have their shift for that direction.", "Wavevectors q are in the reciprocal axes of the conventional cell.", "The remaining notes are on the crystal's structure and ground state.", "The gap of a halide in r²SCAN+rVV10 is typically 25 to 35% too narrow, by our tests."], "structure": {"cell": {"a": 12.282, "b": 7.302, "c": 6.75}, "sites": [["Cs", "4c", 0, 0.1893, 0.25], ["Li", "8d", 0.1864, 0.3526, 0.7378], ["Cl", "4c", 0, 0.6786, 0.25], ["Cl", "8d", 0.2436, 0.0992, 0.5557]], "relaxed_in": "r²SCAN+rVV10", "starting_structure": "a calculated one from the Materials Project"}, "values": {"has_imaginary_modes": false, "highest_frequency_cm-1": 454, "optical_frequencies_at_gamma_cm-1": [20, 31, 33, 42, 42, 44, 46, 48, 50, 50, 51, 54, 60, 67, 67, 71, 74, 76, 79, 86, 87, 91, 96, 97, 101, 108, 110, 112, 116, 117, 119, 124, 125, 129, 130, 142, 143, 143, 157, 174, 182, 194, 203, 212, 215, 327, 328, 332, 333, 335, 336, 343, 345, 368, 369, 370, 370, 384, 391, 392, 396, 397, 397, 406, 407, 408, 412, 430, 431], "highest_longitudinal_frequency_at_gamma_cm-1": 454, "frequencies_at_zone_boundary_cm-1": {"q = (1/2, 0, 0)": [20, 20, 21, 21, 34, 34, 45, 45, 47, 47, 48, 48, 51, 51, 53, 53, 70, 70, 76, 76, 80, 80, 84, 84, 96, 96, 101, 101, 106, 106, 113, 113, 118, 118, 122, 122, 131, 131, 142, 142, 148, 148, 185, 185, 199, 199, 211, 211, 328, 328, 333, 333, 335, 335, 344, 344, 368, 368, 370, 370, 392, 392, 397, 397, 398, 398, 407, 407, 415, 415, 447, 447], "q = (0, 1/2, 0)": [24, 24, 36, 36, 42, 42, 46, 46, 47, 47, 51, 51, 67, 67, 68, 68, 75, 75, 77, 77, 79, 79, 84, 84, 105, 105, 108, 108, 109, 109, 112, 112, 120, 120, 123, 123, 136, 136, 148, 148, 151, 151, 174, 174, 182, 182, 210, 210, 329, 329, 329, 329, 352, 352, 361, 361, 368, 368, 369, 369, 386, 386, 393, 393, 396, 396, 401, 401, 424, 424, 424, 424], "q = (0, 0, 1/2)": [27, 27, 34, 34, 42, 42, 44, 44, 54, 54, 56, 56, 58, 58, 63, 63, 70, 70, 73, 73, 82, 82, 88, 88, 98, 98, 100, 100, 105, 105, 107, 107, 114, 114, 126, 126, 132, 132, 142, 142, 142, 142, 176, 176, 192, 192, 217, 217, 332, 332, 336, 336, 338, 338, 338, 338, 379, 379, 385, 385, 386, 386, 399, 399, 401, 401, 409, 409, 416, 416, 422, 422], "q = (1/2, 1/2, 0)": [34, 34, 40, 40, 40, 40, 44, 44, 48, 48, 51, 51, 64, 64, 66, 66, 72, 72, 80, 80, 82, 82, 85, 85, 105, 105, 105, 105, 110, 110, 116, 116, 118, 118, 123, 123, 130, 130, 145, 145, 154, 154, 168, 168, 194, 194, 205, 205, 329, 329, 329, 329, 351, 351, 360, 360, 368, 368, 368, 368, 387, 387, 392, 392, 396, 396, 401, 401, 415, 415, 435, 435], "q = (1/2, 0, 1/2)": [35, 35, 35, 35, 44, 44, 44, 44, 55, 55, 55, 55, 59, 59, 59, 59, 76, 76, 76, 76, 78, 78, 78, 78, 96, 96, 96, 96, 110, 110, 110, 110, 120, 120, 120, 120, 133, 133, 133, 133, 161, 161, 161, 161, 207, 207, 207, 207, 334, 334, 334, 334, 338, 338, 338, 338, 381, 381, 381, 381, 393, 393, 393, 393, 403, 403, 403, 403, 422, 422, 422, 422], "q = (0, 1/2, 1/2)": [39, 39, 39, 39, 43, 43, 43, 43, 63, 63, 63, 63, 68, 68, 68, 68, 79, 79, 79, 79, 90, 90, 90, 90, 102, 102, 102, 102, 110, 110, 110, 110, 128, 128, 128, 128, 134, 134, 134, 134, 158, 158, 158, 158, 192, 192, 192, 192, 337, 337, 337, 337, 340, 340, 340, 340, 382, 382, 382, 382, 394, 394, 394, 394, 404, 404, 404, 404, 410, 410, 410, 410], "q = (1/2, 1/2, 1/2)": [39, 39, 39, 39, 45, 45, 45, 45, 62, 62, 62, 62, 64, 64, 64, 64, 80, 80, 80, 80, 91, 91, 91, 91, 103, 103, 103, 103, 115, 115, 115, 115, 121, 121, 121, 121, 135, 135, 135, 135, 159, 159, 159, 159, 192, 192, 192, 192, 337, 337, 337, 337, 339, 339, 339, 339, 383, 383, 383, 383, 392, 392, 392, 392, 403, 403, 403, 403, 413, 413, 413, 413]}, "dispersion_cm-1": {"(ζ, 0, 0)": {"ζ = 0": [0, 0, 0, 20, 31, 33, 42, 43, 44, 47, 48, 50, 50, 51, 54, 60, 67, 71, 74, 76, 79, 86, 87, 89, 91, 96, 97, 102, 108, 110, 114, 116, 117, 119, 124, 125, 129, 130, 142, 143, 146, 157, 174, 182, 194, 203, 213, 215, 327, 328, 332, 333, 335, 336, 343, 345, 368, 369, 370, 370, 391, 392, 396, 397, 397, 399, 406, 407, 408, 430, 431, 454], "ζ = 1/4*": [10, 11, 24, 27, 29, 30, 41, 43, 44, 47, 49, 50, 50, 51, 54, 57, 68, 71, 74, 78, 79, 81, 86, 90, 91, 96, 100, 103, 107, 107, 113, 117, 118, 119, 121, 124, 130, 131, 142, 143, 146, 152, 183, 184, 190, 207, 209, 214, 327, 328, 332, 333, 335, 336, 343, 345, 368, 369, 370, 370, 391, 392, 396, 397, 397, 398, 407, 407, 410, 422, 439, 452], "ζ = 1/2": [20, 20, 21, 21, 34, 34, 45, 45, 47, 47, 48, 48, 51, 51, 53, 53, 70, 70, 76, 76, 80, 80, 84, 84, 96, 96, 101, 101, 106, 106, 113, 113, 118, 118, 122, 122, 131, 131, 142, 142, 148, 148, 185, 185, 199, 199, 211, 211, 328, 328, 333, 333, 335, 335, 344, 344, 368, 368, 370, 370, 392, 392, 397, 397, 398, 398, 407, 407, 415, 415, 447, 447]}, "(0, ζ, 0)": {"ζ = 0": [0, 0, 0, 20, 31, 33, 42, 43, 44, 48, 50, 50, 50, 51, 54, 60, 67, 67, 71, 76, 79, 82, 86, 87, 91, 96, 97, 101, 108, 112, 116, 117, 119, 122, 124, 125, 129, 130, 142, 143, 143, 157, 174, 182, 194, 203, 212, 215, 327, 328, 332, 333, 336, 343, 345, 368, 369, 370, 370, 371, 384, 391, 392, 397, 397, 404, 406, 408, 412, 425, 430, 431], "ζ = 1/4*": [16, 16, 32, 35, 35, 38, 41, 44, 46, 49, 50, 51, 55, 62, 65, 65, 67, 70, 77, 77, 81, 86, 86, 87, 93, 96, 97, 104, 107, 109, 113, 119, 120, 120, 123, 125, 131, 134, 137, 152, 153, 159, 161, 181, 190, 193, 212, 213, 328, 328, 330, 331, 344, 349, 349, 368, 368, 369, 370, 370, 383, 391, 392, 396, 399, 400, 400, 405, 417, 425, 427, 428], "ζ = 1/2": [24, 24, 36, 36, 42, 42, 46, 46, 47, 47, 51, 51, 67, 67, 68, 68, 75, 75, 77, 77, 79, 79, 84, 84, 105, 105, 108, 108, 109, 109, 112, 112, 120, 120, 123, 123, 136, 136, 148, 148, 151, 151, 174, 174, 182, 182, 210, 210, 329, 329, 329, 329, 352, 352, 361, 361, 368, 368, 369, 369, 386, 386, 393, 393, 396, 396, 401, 401, 424, 424, 424, 424]}, "(0, 0, ζ)": {"ζ = 0": [0, 0, 0, 20, 31, 33, 42, 43, 44, 47, 48, 50, 50, 53, 54, 60, 67, 67, 73, 74, 76, 79, 86, 87, 91, 96, 101, 101, 108, 110, 112, 116, 117, 124, 125, 129, 130, 132, 142, 143, 143, 157, 174, 182, 194, 203, 212, 215, 327, 332, 333, 335, 336, 336, 343, 345, 369, 370, 370, 384, 391, 392, 396, 397, 397, 406, 407, 408, 412, 423, 430, 431], "ζ = 1/4*": [15, 19, 31, 33, 35, 42, 45, 45, 48, 48, 51, 52, 53, 60, 62, 64, 67, 72, 74, 75, 84, 85, 85, 86, 90, 93, 95, 100, 101, 106, 106, 113, 120, 121, 125, 128, 129, 132, 132, 135, 146, 160, 179, 183, 189, 202, 211, 215, 330, 334, 334, 334, 336, 336, 341, 343, 372, 376, 378, 383, 388, 393, 394, 397, 401, 405, 409, 409, 414, 421, 422, 427], "ζ = 1/2": [27, 27, 34, 34, 42, 42, 44, 44, 54, 54, 56, 56, 58, 58, 63, 63, 70, 70, 73, 73, 82, 82, 88, 88, 98, 98, 100, 100, 105, 105, 107, 107, 114, 114, 126, 126, 132, 132, 142, 142, 142, 142, 176, 176, 192, 192, 217, 217, 332, 332, 336, 336, 338, 338, 338, 338, 379, 379, 385, 385, 386, 386, 399, 399, 401, 401, 409, 409, 416, 416, 422, 422]}}, "density_of_states": {"bin_width_cm-1": 25, "percent_of_modes": [1, 12, 12, 12, 12, 8, 3, 4, 3, 0, 0, 0, 0, 10, 3, 11, 8, 2]}, "mean_frequency_cm-1": 192, "mean_frequency_by_element_cm-1": {"Cs": 50, "Li": 349, "Cl": 134}, "debye_temperature_of_the_mean_frequency_K": 368, "widest_gap_cm-1": 110, "branch_groups": [{"branches": 48, "range_cm-1": [0, 217], "kinetic_energy_percent": {"Cl": 69, "Cs": 25}}, {"branches": 24, "range_cm-1": [327, 454], "kinetic_energy_percent": {"Li": 89, "Cl": 11}}], "zero_point_energy_meV_per_atom": 35.6, "vibrational_free_energy_meV_per_atom": {"50 K": 34, "100 K": 29, "200 K": 7, "298 K": -26, "600 K": -166, "1000 K": -411}, "vibrational_entropy_J_per_K_mol_atoms": {"50 K": 6.5, "100 K": 14.9, "200 K": 27.2, "298 K": 35.8, "600 K": 52.4, "1000 K": 64.9}, "isochoric_heat_capacity_J_per_K_mol_atoms": {"50 K": 9.4, "100 K": 14.9, "200 K": 20.5, "298 K": 22.6, "600 K": 24.3, "1000 K": 24.7}, "isochoric_specific_heat_at_298_K_J_per_g_K": 0.536, "mean_on_site_force_constant_N_per_m": {"Cs": 23, "Li": 53, "Cl": 51}, "rms_displacement_along_one_axis_at_298_K_Å": {"Cs": 0.175, "Li": 0.16, "Cl": 0.17}, "rms_displacement_along_one_axis_at_0_K_Å": {"Cs": 0.053, "Li": 0.092, "Cl": 0.069}, "rms_displacement_by_axis_at_298_K_Å": {"Cs": {"a": 0.179, "b": 0.183, "c": 0.162}, "Li": {"a": 0.15, "b": 0.168, "c": 0.161}, "Cl": {"a": 0.177, "b": 0.173, "c": 0.157}}}, "ground_state": {"method": "r²SCAN+rVV10", "program": "dft", "energy_above_hull_meV_per_atom": 1, "magnetic_order": "none"}, "notes_on_the_results": {"notes": ["The zone's boundary is listed only where a wave doubles the cell. The softest mode there has 59% of its kinetic energy on Cs and 37% on Cl, and moves the atoms mostly along b. Cs moves furthest."]}, "run_times": {"this_property": ["r²SCAN+rVV10 single point (24 atoms, 32 k-points): 35 s on 4 vCPUs (AMD EPYC).", "r²SCAN+rVV10 single point, 86 runs: from 8 s (24 atoms, 32 k-points) to 25 s (48 atoms, 16 k-points) on 16 vCPUs (AMD EPYC), summing to 26 min.", "r²SCAN DFPT permittivity and Born charges with their ground state (24 atoms, 18 k-points, further k-points of its own for the field's response): 12 s on 16 vCPUs (AMD EPYC).", "phonopy, phonon spectrum and thermal properties from given force constants (24 atoms): 3 s on 4 vCPUs (AMD EPYC).", "phonopy, phonon density of states from given force constants (24 atoms): 2 s on 4 vCPUs (AMD EPYC).", "phonopy, phonon dispersion from given force constants (24 atoms): 2 s on 4 vCPUs (AMD EPYC).", "Together these used 7.0 vCPU-hours."]}}